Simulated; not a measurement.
{"material": "amorphous SiO₂/largely crystalline HfO₂ with an oxide layer of 75% Lu and 25% Sn", "family": "dipole layers between amorphous silica and largely crystalline hafnia", "design": {"dopant": "Sn", "codopant": "Lu", "share": 75}, "added_cations_1e14_per_cm2": {"Lu": 5.44, "Sn": 1.81}, "method": "Learned potentials made this structure. NEP89 quenched the two films, and PET-MAD relaxed them, and then, with every mass set to 25 u, melted the middle of the stack at 5000 K, held it at 3200 K for 4.5 ps, cooled it to 1400 K in 9 ps and then to 100 K, and relaxed it. r²SCAN at 500 eV (PAW, Γ point, dipole correction) then relaxed it for up to 12 steps, towards 0.12 eV/Å. Atoms tagged 0 stayed where the potentials put them, and those tagged 2 moved as one body. The undoped stacks' and crystalline oxides' values were calculated beforehand in the DFT code, with the same PAW files. A threshold shift is the vacuum step of a blank, which is the same stack with a layer of HfO₂, less this stack's.", "check_against_measurements": "This method missed its check: for six elements, differences between mean shifts were 0.32 V off, where 0.25 was allowed and predicting no change gives 0.44. That supports a large change's direction, and not its size. The other quantities are unchecked. No measured shift was compared for Lu. No measured shift was compared for Sn.", "limits": "There is no silicon channel, gate metal or fixed charge, and the layer was put at the interface by hand. The potentials have no explicit long-range electrostatics. PET-MAD's energies favour large dipoles more than r²SCAN's do, so it probably exaggerates differences between layers. The slab's free faces can set its gap. The melt's height is fixed by an assumed volume for each oxide, which the added thickness mostly repeats.", "note": "This is one small glass. Its step scatters from glass to glass by 0.6 to 1.2 V, depending on the layer, so only the mean of many is a prediction. A state's shares are as the DFT code divides it among the atoms, and another division would give other shares.", "zero_of_the_shifts": "The blank only adds HfO₂ to HfO₂, which should shift nothing, yet its vacuum step lies 0.26 ± 0.05 V from that of the stack with no layer, for an unknown cause. So the zero of these shifts is unsure by about that much, and those from the blank were mostly more negative than the measured ones.", "threshold_shift_of_all_cells_V": {"mean": -0.332, "standard_error": 0.072, "cells": 120, "mean_from_the_stack_with_no_layer": -0.061}, "r2SCAN": {"vacuum_step_hafnia_less_silica_eV": -0.892, "slab_gap_eV": 0.524, "highest_filled_state_shares": {"O": 0.96, "Si": 0.0, "Hf": 0.04, "Lu": 0.0, "Sn": 0.0}, "lowest_empty_state_shares": {"O": 0.52, "Si": 0.01, "Hf": 0.01, "Lu": 0.02, "Sn": 0.44}, "threshold_shift_V": 0.345, "largest_force_left_eV_per_angstrom": 0.091, "dopants": {"Lu": {"effective_coordination_number": 5.2, "oxygen_bond_angstrom": 2.199, "share_of_its_oxygens_on_Si": 0.6, "share_of_its_oxygens_on_Hf": 0.44}, "Sn": {"effective_coordination_number": 4.31, "oxygen_bond_angstrom": 2.005, "share_of_its_oxygens_on_Si": 0.22, "share_of_its_oxygens_on_Hf": 0.67}}, "Si_O_Si_bridges": 40, "oxygens_on_one_Si": 16, "O_O_bonds": 0}, "structure_from_the_learned_potentials": {"cell_angstrom": [10.5, 10.5, 29.0], "elements": "O O Si Si O O O O O Si O O O Si Si Si O O Si O Si O O Si O Si O Si O O O O O O O Si Si O Si O Si Si Si O O O Si Si O Si O O O O Si O O Si O O O O O O Si O O O O O Si O Hf O O O O Hf Hf Hf O O O O O Hf O Hf O Hf O O O O Hf Hf O O Hf O O O Hf Hf Hf O O O O Hf O O Hf O O Hf Hf O O O O O O O O Hf O Hf O O O O Hf O O O Hf Hf O Hf O O Hf O O O Lu O O O Sn Lu O O Sn Lu O O Lu Lu O O Lu O O", "tags": "010111000101001111101011001110110110000000100001010000011011101101010011221212221111212121112222121211121222112221121122122111121112122122211212111111111111111111111", "positions_angstrom": [[4.548, 9.423, 6.203], [9.893, 3.388, 9.309], [1.286, 8.733, 8.812], [0.258, 2.056, 9.786], [2.38, 10.205, 12.297], [3.694, 1.222, 10.772], [8.358, 1.677, 8.373], [8.595, 7.397, 7.666], [8.01, 4.345, 7.478], [4.586, 7.09, 10.039], [7.079, 8.586, 5.713], [9.769, 0.929, 10.363], [4.397, 6.359, 8.59], [4.321, 5.8, 7.093], [2.979, 8.648, 12.043], [2.496, 1.337, 11.855], [9.06, 8.968, 9.724], [6.642, 5.03, 11.212], [4.984, 5.627, 16.354], [0.946, 1.65, 8.355], [9.337, 7.49, 9.118], [2.76, 8.645, 8.124], [5.951, 1.358, 9.602], [5.071, 4.616, 11.468], [8.089, 6.135, 5.487], [7.242, 4.876, 6.134], [3.693, 8.365, 10.587], [4.496, 2.089, 9.686], [9.843, 6.7, 13.002], [6.336, 0.711, 5.231], [1.847, 7.534, 12.298], [4.221, 5.99, 11.162], [6.229, 2.314, 7.27], [7.217, 7.245, 12.492], [1.419, 5.678, 14.218], [0.662, 1.818, 6.744], [0.393, 9.435, 6.137], [3.767, 2.085, 8.205], [6.037, 2.273, 5.673], [2.039, 2.406, 6.168], [8.977, 3.139, 7.942], [6.831, 1.205, 8.271], [10.011, 9.869, 10.696], [0.237, 0.528, 5.838], [6.647, 10.227, 7.65], [4.456, 2.57, 5.532], [3.451, 2.866, 6.788], [6.766, 10.262, 15.03], [1.895, 8.942, 5.695], [0.823, 7.015, 13.472], [9.952, 2.892, 6.659], [6.951, 3.549, 5.161], [3.434, 4.455, 7.07], [9.718, 8.455, 5.544], [8.378, 7.651, 6.079], [4.667, 3.567, 10.289], [1.346, 2.179, 11.017], [3.227, 8.516, 6.55], [9.739, 9.553, 12.193], [4.33, 5.969, 17.817], [2.754, 1.918, 13.348], [3.613, 6.975, 6.223], [4.663, 4.309, 12.961], [6.168, 7.425, 10.123], [6.135, 9.835, 6.153], [8.621, 6.467, 10.156], [0.512, 7.299, 8.989], [0.587, 8.428, 14.408], [0.296, 9.447, 7.75], [5.799, 5.492, 6.527], [7.242, 6.544, 11.025], [1.088, 9.558, 10.178], [1.534, 0.076, 22.309], [5.369, 8.83, 21.83], [9.402, 7.234, 16.185], [0.165, 0.079, 23.782], [1.25, 7.065, 20.19], [9.371, 1.825, 23.409], [1.533, 7.076, 22.308], [9.371, 8.824, 23.412], [4.073, 3.712, 19.477], [9.318, 3.613, 19.971], [4.047, 0.154, 19.912], [9.309, 7.108, 19.303], [5.414, 7.079, 23.788], [7.998, 6.969, 17.64], [8.226, 0.075, 23.837], [5.37, 5.422, 19.704], [2.646, 1.826, 22.025], [10.494, 5.282, 19.656], [9.542, 9.422, 17.701], [9.233, 10.49, 20.037], [0.166, 7.078, 23.782], [8.225, 3.576, 23.836], [4.118, 8.824, 23.413], [6.782, 7.076, 22.314], [4.023, 8.634, 13.308], [0.118, 5.331, 21.825], [2.661, 0.054, 18.432], [7.894, 1.826, 22.026], [2.022, 10.163, 16.224], [1.386, 8.85, 18.406], [7.987, 3.538, 18.374], [1.533, 3.576, 22.308], [5.331, 8.764, 19.671], [8.225, 7.075, 23.839], [5.414, 0.078, 23.787], [7.894, 5.327, 22.025], [4.033, 7.047, 20.045], [5.122, 1.912, 19.689], [7.896, 8.825, 22.026], [5.414, 3.578, 23.788], [4.118, 5.325, 23.414], [1.325, 3.503, 20.111], [6.524, 3.605, 20.213], [4.119, 1.824, 23.415], [7.868, 0.108, 18.403], [1.585, 5.276, 18.35], [0.119, 8.83, 21.825], [5.368, 5.33, 21.831], [6.511, 7.091, 20.265], [0.165, 3.577, 23.78], [2.973, 3.576, 23.836], [6.927, 8.623, 18.242], [1.343, 1.724, 18.238], [10.441, 1.785, 19.731], [4.724, 4.022, 16.162], [6.783, 0.075, 22.315], [6.549, 0.036, 20.082], [9.472, 5.007, 17.809], [6.542, 1.944, 18.313], [2.974, 0.075, 23.837], [2.656, 7.162, 18.546], [0.118, 1.83, 21.823], [2.647, 8.826, 22.022], [1.315, 0.092, 20.177], [9.37, 5.326, 23.41], [6.782, 3.576, 22.314], [5.367, 1.831, 21.83], [2.505, 3.351, 18.158], [9.096, 1.758, 18.231], [2.973, 7.075, 23.835], [10.352, 8.848, 19.718], [2.646, 5.326, 22.024], [7.095, 0.273, 16.528], [1.706, 7.121, 16.648], [5.861, 2.228, 16.181], [3.883, 1.707, 17.835], [6.521, 2.414, 14.21], [6.407, 6.362, 16.035], [8.459, 2.446, 14.402], [5.578, 7.206, 13.977], [5.184, 0.28, 14.951], [8.091, 0.201, 14.176], [0.523, 8.725, 16.426], [3.137, 4.29, 14.44], [3.908, 8.833, 18.164], [6.906, 5.339, 18.333], [8.804, 8.434, 13.624], [0.535, 5.419, 16.288], [1.976, 3.786, 16.239], [6.809, 8.665, 14.767], [3.193, 10.461, 14.467], [4.066, 6.178, 15.108], [7.794, 3.222, 16.38]]}, "structure_after_r2SCAN": {"cell_angstrom": [10.5, 10.5, 29.0], "elements": "O O Si Si O O O O O Si O O O Si Si Si O O Si O Si O O Si O Si O Si O O O O O O O Si Si O Si O Si Si Si O O O Si Si O Si O O O O Si O O Si O O O O O O Si O O O O O Si O Hf O O O O Hf Hf Hf O O O O O Hf O Hf O Hf O O O O Hf Hf O O Hf O O O Hf Hf Hf O O O O Hf O O Hf O O Hf Hf O O O O O O O O Hf O Hf O O O O Hf O O O Hf Hf O Hf O O Hf O O O Lu O O O Sn Lu O O Sn Lu O O Lu Lu O O Lu O O", "tags": "010111000101001111101011001110110110000000100001010000011011101101010011221212221111212121112222121211121222112221121122122111121112122122211212111111111111111111111", "positions_angstrom": [[4.548, 9.423, 6.203], [9.881, 3.358, 9.329], [1.286, 8.733, 8.812], [0.233, 2.015, 9.781], [2.529, 10.159, 12.183], [3.775, 1.36, 10.795], [8.358, 1.677, 8.373], [8.595, 7.397, 7.666], [8.01, 4.345, 7.478], [4.764, 7.092, 9.984], [7.079, 8.586, 5.713], [9.756, 0.876, 10.388], [4.397, 6.359, 8.59], [4.321, 5.8, 7.093], [3.16, 8.622, 11.914], [2.537, 1.32, 11.804], [9.066, 8.89, 9.797], [6.774, 4.875, 11.074], [5.244, 5.499, 16.132], [0.946, 1.65, 8.355], [9.367, 7.455, 9.094], [2.76, 8.645, 8.124], [5.975, 1.379, 9.613], [5.18, 4.562, 11.296], [8.089, 6.135, 5.487], [7.242, 4.876, 6.134], [3.939, 8.417, 10.494], [4.539, 2.147, 9.629], [10.145, 6.482, 12.762], [6.336, 0.711, 5.231], [2.092, 7.429, 12.076], [4.485, 6.059, 11.212], [6.229, 2.314, 7.27], [7.419, 7.028, 12.395], [1.689, 5.508, 14.01], [0.662, 1.818, 6.744], [0.393, 9.435, 6.137], [3.767, 2.085, 8.205], [6.037, 2.273, 5.673], [2.039, 2.406, 6.168], [8.977, 3.139, 7.942], [6.831, 1.205, 8.271], [10.033, 9.816, 10.726], [0.237, 0.528, 5.838], [6.647, 10.227, 7.65], [4.456, 2.57, 5.532], [3.451, 2.866, 6.788], [6.926, 10.157, 14.835], [1.895, 8.942, 5.695], [1.117, 6.837, 13.251], [9.952, 2.892, 6.659], [6.951, 3.549, 5.161], [3.434, 4.455, 7.07], [9.718, 8.455, 5.544], [8.378, 7.651, 6.079], [4.706, 3.698, 10.012], [1.338, 2.108, 11.011], [3.227, 8.516, 6.55], [9.855, 9.468, 12.242], [4.629, 5.864, 17.6], [2.782, 1.852, 13.326], [3.613, 6.975, 6.223], [4.712, 4.036, 12.691], [6.365, 7.321, 10.008], [6.135, 9.835, 6.153], [8.763, 6.31, 10.066], [0.512, 7.299, 8.989], [0.879, 8.224, 14.207], [0.296, 9.447, 7.75], [5.799, 5.492, 6.527], [7.389, 6.379, 10.903], [1.107, 9.552, 10.18], [1.9, -0.065, 22.079], [5.734, 8.689, 21.6], [9.626, 7.097, 15.921], [0.531, -0.062, 23.552], [1.573, 6.926, 19.962], [9.737, 1.684, 23.179], [1.899, 6.935, 22.078], [9.737, 8.683, 23.182], [4.419, 3.549, 19.24], [9.635, 3.486, 19.784], [4.366, 0.043, 19.69], [9.642, 6.98, 19.053], [5.78, 6.938, 23.558], [8.275, 6.838, 17.454], [8.591, -0.066, 23.607], [5.688, 5.295, 19.481], [3.011, 1.685, 21.795], [10.833, 5.166, 19.459], [9.839, 9.287, 17.459], [9.553, 10.358, 19.79], [0.532, 6.938, 23.552], [8.591, 3.435, 23.606], [4.484, 8.683, 23.183], [7.148, 6.935, 22.084], [4.175, 8.602, 13.206], [0.484, 5.19, 21.594], [2.95, -0.098, 18.239], [8.259, 1.685, 21.795], [2.238, 10.041, 16.05], [1.691, 8.705, 18.19], [8.321, 3.419, 18.254], [1.899, 3.435, 22.078], [5.66, 8.627, 19.45], [8.591, 6.934, 23.608], [5.78, -0.063, 23.556], [8.26, 5.186, 21.794], [4.366, 6.911, 19.832], [5.458, 1.762, 19.522], [8.262, 8.684, 21.796], [5.78, 3.437, 23.558], [4.483, 5.184, 23.184], [1.651, 3.369, 19.861], [6.896, 3.469, 19.965], [4.484, 1.684, 23.184], [8.209, -0.031, 18.181], [1.905, 5.152, 18.137], [0.485, 8.689, 21.595], [5.733, 5.19, 21.6], [6.869, 6.945, 19.982], [0.531, 3.436, 23.55], [3.339, 3.436, 23.606], [7.228, 8.527, 17.978], [1.663, 1.582, 18.031], [10.769, 1.642, 19.518], [4.965, 3.889, 16.033], [7.149, -0.066, 22.084], [6.884, -0.079, 19.832], [9.768, 4.852, 17.611], [6.848, 1.834, 18.071], [3.339, -0.066, 23.606], [2.981, 7.033, 18.344], [0.484, 1.69, 21.593], [3.013, 8.685, 21.792], [1.635, -0.056, 19.944], [9.736, 5.185, 23.18], [7.148, 3.435, 22.084], [5.733, 1.69, 21.6], [2.795, 3.23, 17.973], [9.397, 1.656, 18.011], [3.338, 6.934, 23.605], [10.687, 8.708, 19.525], [3.012, 5.185, 21.793], [7.457, 0.244, 16.236], [2.011, 6.996, 16.437], [5.85, 1.996, 16.183], [4.181, 1.549, 17.563], [6.328, 2.426, 14.046], [6.639, 6.273, 15.779], [8.183, 2.224, 14.33], [5.726, 7.138, 13.78], [5.356, 0.153, 14.877], [8.094, 0.294, 13.807], [0.807, 8.572, 16.22], [3.33, 4.074, 14.255], [4.222, 8.706, 17.958], [7.194, 5.176, 18.05], [9.072, 8.068, 13.538], [0.832, 5.297, 16.117], [2.185, 3.614, 16.064], [7.07, 8.603, 14.526], [3.334, 10.385, 14.314], [4.31, 5.983, 14.872], [8.099, 3.099, 16.068]]}, "run_times": ["melt and quench of 2 cells with the learned potential PET-MAD, 64 runs (165 atoms): 3,863 to 7,156 s each on 4 vCPUs (AMD EPYC).", "r²SCAN relaxation, 128 runs (165 atoms): 141 to 1,082 s each on 16 vCPUs (AMD EPYC, Intel Xeon).", "HSE06 single point, 4 runs (165 atoms): 471 to 678 s each on 16 vCPUs (AMD EPYC)."]}